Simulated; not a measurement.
{"formula": "DyFeO3", "space_group": "Pnma", "property": "relaxed structure and ground state", "method": {"name": "r²SCAN+D4", "program": "our DFT code", "in_general": "The crystal is relaxed with density functional theory in our DFT code, a plane-wave PAW code, using r²SCAN+D4, with spin. That is r²SCAN, a meta-GGA functional, with the D4 correction for dispersion forces. DFT starts from a learned potential's guess (PET-MAD or PET-OMat) where that lies near the starting structure, and from the starting structure too where the guess goes far. A few collinear magnetic orders are tried wherever a moment survives, and the relaxation keeps the starting symmetry unless such an order lowers it. All this is at 0 K, for perfectly ordered crystals, without zero-point energy, spin–orbit coupling or a Hubbard U. D4 adds an attraction between pairs of atoms, whose strength goes by their elements, their numbers of neighbours and their estimated charges, and a term for triples. For many elements the pairs' strength can change abruptly with the number of neighbours, which put steps of up to 40 meV per atom in the energies of their measured crystals as we scaled the cells. Such steps turned up with Be, Na, Mg, K, Ca, Cr, Mn, Fe, Co, Ni, Rb, Sr, Tc, Ru, Pd, In, Sn, Cs, Ba, Eu, Re, Os, Tl and Pb, though seldom with some of them. Smaller ones, of up to about 7 meV per atom, also turned up with some of the other elements, most often Mo and W.", "caveats": ["Holding 4f in the core leaves false steps in formation energy. Beyond La's own error against measurement, our sesquioxides in plain r²SCAN are bound too weakly by 0.4 eV for each Pr, 0.25 for Nd and 0.1 for Sm, and too strongly by up to 0.1 for Tb to Er and 0.2 for Tm.", "The steps are smaller in alloys. The energy above competing phases mostly cancels these steps. A frozen 4f shell overstates the lanthanides' contraction. In our r²SCAN tests against measured cells, insulators' volumes were typically 2% too large with Pr or Nd and 1 to 2% too small with Dy to Tm, against 0.5% too large with Y, La or Lu.", "Our PAW files hold the 4f electrons of Dy in the core, as those of a trivalent ion, so its 4f moments and levels are left out unless a method treats that shell by name."]}, "notes": ["Dy is calculated as trivalent, with its 4f electrons held in the core, so their moment and levels are left out. Its PAW file is pslibrary's, regenerated by Quantum ESPRESSO 7.5's atomic code with an added f projector that was set by agreement with VASP.", "Holding 4f in the core leaves false steps in formation energy. Beyond La's own error against measurement, our sesquioxides in plain r²SCAN are bound too weakly by 0.4 eV for each Pr, 0.25 for Nd and 0.1 for Sm, and too strongly by up to 0.1 for Tb to Er and 0.2 for Tm. Gd's and Lu's, with 4f in the valence, are 0.15 and 0.2 too weak on that scale. The steps are smaller in alloys. The energy above competing phases mostly cancels these steps. A frozen 4f shell overstates the lanthanides' contraction. In our r²SCAN tests against measured cells, insulators' volumes were typically 2% too large with Pr or Nd and 1 to 2% too small with Dy to Tm, against 0.5% too large with Y, La or Lu.", "The dispersion term of r²SCAN+D4 can change abruptly with an atom's number of neighbours. As we scaled measured crystals' cells, this put steps of up to 39 meV per atom in the energies of some with Fe. We didn't check this crystal or its elements' references for such a step. One could make its cell and energy wrong."], "values": {"volume_Å3_per_atom": 11.09, "density_g_per_cm3": 7.97, "formation_energy_eV_per_atom": -2.888, "band_gap_eV": 1.63, "least_direct_gap_eV": 1.63, "magnetic_order_without_4f_moments": "antiferromagnetic", "net_spin_moment_without_4f_moments_μB_per_formula_unit": 0.0, "largest_atomic_spin_moment_without_4f_moments_μB": 3.79}, "structure": {"cell": {"a": 5.589, "b": 7.57, "c": 5.244}, "sites": [["Dy", "4c", 0.0711, 0.25, 0.4801], ["Fe", "4a", 0, 0, 0], ["O", "4c", 0.4612, 0.25, 0.612], ["O", "8d", 0.1951, 0.5573, 0.6924]], "relaxed_in": "r²SCAN+D4", "starting_structure": "a measured one from the Crystallography Open Database", "before_relaxation": {"space_group": "Pnma", "cell": {"a": 5.596, "b": 7.629, "c": 5.301}, "sites": [["Dy", "4c", 0.0666, 0.25, 0.4828], ["Fe", "4a", 0, 0, 0], ["O", "4c", 0.4626, 0.25, 0.6081], ["O", "8d", 0.1967, 0.5557, 0.6925]]}}, "measured": ["Measured at 293 K: a = 5.596 Å, b = 7.629 Å and c = 5.301 Å (Streltsov and Ishizawa, Acta Crystallographica B, 1999; COD 2003125). The relaxed volume is 2.0% smaller. In the measured cell, the relaxed fractional coordinates put every atom within 0.03 Å of its measured place."], "notes_on_the_results": {"notes": ["Relaxed DyFeO₃: space group Pnma, 20 atoms in the primitive cell, 11.09 Å³ per atom, 7.97 g/cm³", "Neighbours: Dy has 8 O at 2.23 to 2.67 Å [1 more O at 3.17 Å]. Fe has 6 O (2 at 1.99, 2 at 2.00 and 2 at 2.03 Å) [FeO₆ octahedron]. O1 has 2 Fe at 1.99 Å (143° apart) and 2 Dy at 2.23 and 2.29 Å. O2 has 2 Fe at 2.00 and 2.03 Å (145° apart) and 3 Dy (1 at 2.27, 1 at 2.47 and 1 at 2.67 Å). The shortest Dy–Fe distance is 3.06 Å, Dy–Dy 3.69 Å and Fe–Fe 3.78 Å.", "Formation energy: −2.888 eV per atom, from hcp Dy (space group P6_3/mmc, with weak ferromagnetic 5d moments in r²SCAN+D4), ferromagnetic bcc Fe (space group Im-3m) and O₂ molecules.", "Magnetism: antiferromagnetic, with no net moment. Spins are opposed in all of the Fe–Fe pairs at 3.78 Å and in all at 3.83 Å. The spins form alternating (110) layers, 2.2 Å apart. The pairs that O bridges at over 140° are Fe–O–Fe at 3.78 Å (143°) and 3.83 Å (145°), all opposed. The moments within atomic spheres, whose radii are about 0.4 of each atom's shortest bond and so grow with it, are Fe ±3.79 μB. Dy's 4f moment is left out, since its 4f electrons are held in the core.", "This is the lowest state found from 18 collinear starts. On the structure relaxed from parallel spins, rougher runs with fewer k-points give the states these energies in meV per Fe, by the share of Fe–Fe pairs that are opposed: this order (all at 3.80 Å, all at 3.85 Å and none at 5.27 Å), −277; half at 3.80 Å, all at 3.85 Å and none at 5.27 Å, −240; none at 3.80 Å, all at 3.85 Å and none at 5.27 Å, −200; all at 3.80 Å, half at 3.85 Å and none at 5.27 Å, −198; parallel, 0. With each relaxed and with the full k-points, this state lies 286 meV per Fe below parallel spins. The list leaves out further states, from −195 up.", "Band gap (r²SCAN+D4): 1.63 eV, direct, at the zone-boundary point k = (0, 0.5, 0.5). Here k is in the reciprocal axes of the conventional cell."]}, "run_times": {"this_calculation": ["Our DFT code, r²SCAN+D4 single point, 5 runs (20 atoms): from 12 s (72 k-points, light settings) to 25 s (72 k-points, spin-polarised, light settings) on 4 vCPUs (Intel Xeon), summing to 1.7 min.", "Our DFT code, r²SCAN+D4 single point, 19 runs (spin-polarised): from 5 s (20 atoms, 72 k-points, light settings) to 62 s (40 atoms, 32 k-points, light settings) on 16 vCPUs, summing to 6.8 min.", "Our DFT code, r²SCAN+D4 relaxation, 2 runs (20 atoms, spin-polarised): 15 s (54 k-points, 6 steps) and 17 s (90 k-points, 5 steps) on 16 vCPUs.", "Our DFT code, r²SCAN+D4 single point with band energies, 2 runs (20 atoms, 180 k-points, spin-polarised): 23 s (bands at 20 k-points) and 43 s (bands at 102 k-points) on 16 vCPUs (Intel Xeon).", "Together these used 2.4 vCPU-hours."]}}